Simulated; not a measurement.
{"formula": "La2PtAu3", "space_group": "Pmm2", "property": "Mössbauer parameters", "of": {"nucleus": "197Au"}, "method": {"name": "r²SCAN", "program": "dft", "known_error": "Those of linear gold(I) were 11 to 38% too small, and those of square-planar gold(III) up to 1.9 mm/s off, most of all where the measured one is near zero."}, "notes": ["Spin–orbit coupling is left out, which can move the gradients at and beside Pt and Au. In our tests it moved some heavy elements' by next to nothing, and Bi's in Bi₂Se₃ by over half.", "Where the asymmetry is near 1, the signs and Vzz's axis say little.", "The line was fitted to shifts from −1.47 to +2.45 mm/s, so one outside that range may be further off."], "structure": {"cell": {"a": 3.79, "b": 4.385, "c": 8.716}, "sites": [["La", "1a", 0, 0, 0], ["La", "1b", 0, 0.5, 0.4708], ["Pt", "1c", 0.5, 0, 0.3405], ["Au", "1c", 0.5, 0, 0.6496], ["Au", "1d", 0.5, 0.5, 0.1508], ["Au", "1d", 0.5, 0.5, 0.8352]], "relaxed_in": "r²SCAN", "starting_structure": "a calculated one from the Alexandria database"}, "values": {"sites": {"Au1": {"isomer_shift_mm_per_s": null, "quadrupole_splitting_mm_per_s": 3.99, "Vzz_1e21_V_per_m2": 33.2, "asymmetry": 0.92, "Vzz_axis": "along a"}, "Au2": {"isomer_shift_mm_per_s": null, "quadrupole_splitting_mm_per_s": 4.02, "Vzz_1e21_V_per_m2": 36.2, "asymmetry": 0.54, "Vzz_axis": "along a"}, "Au3": {"isomer_shift_mm_per_s": null, "quadrupole_splitting_mm_per_s": 3.66, "Vzz_1e21_V_per_m2": 32.3, "asymmetry": 0.65, "Vzz_axis": "along a"}}}, "ground_state": {"method": "r²SCAN", "program": "dft", "energy_above_hull_meV_per_atom": 27, "magnetic_order": "none"}, "notes_on_the_results": {"notes": ["The parameters are for atoms at rest. Velocities are for the γ ray of 77.3 keV. The splitting has the sign of eQVzz, for the ground level's tabulated quadrupole moment Q of +547 mb (Stone, IAEA, INDC(NDS)-0833, 2021). A site's number counts its element's sites in the structure's order.", "At Au1 the isomer shift comes out as +4.81 mm/s.", "At Au2 the isomer shift comes out as +5.58 mm/s.", "At Au3 the isomer shift comes out as +5.08 mm/s.", "By Löwdin's projections in the DFT code, Au1's d orbitals hold 9.68 electrons, and dxy + dx²−y² − (dxz + dyz)/2 − dz² is −0.03, with z along the axis of Vzz; Au2's d orbitals hold 9.62 electrons, and dxy + dx²−y² − (dxz + dyz)/2 − dz² is −0.01, with z along the axis of Vzz; Au3's d orbitals hold 9.67 electrons, and dxy + dx²−y² − (dxz + dyz)/2 − dz² is −0.02, with z along the axis of Vzz. These counts move charge from anions to cations, so they compare only between sites with like neighbours, and to about 0.03 electron. A positive imbalance makes Vzz more positive, but uneven p orbitals, which aren't counted, often outweigh it.", "The isomer shift is against a source in Pt, from the density at the nucleus by a straight line that is fitted to the measured shifts of 12 sites. It misses those by nearly a fifth of their range, so the shift isn't given as a value."]}, "run_times": {"this_property": ["r²SCAN single point with electric field gradients (6 atoms, 2,688 k-points): 1.8 min on 4 vCPUs (Intel Xeon).", "r²SCAN single point with electric field gradients on a coarser k-mesh as a check (6 atoms, 1,296 k-points): 52 s on 4 vCPUs (Intel Xeon).", "r²SCAN single point (6 atoms, 576 k-points): 31 s on 4 vCPUs (AMD EPYC).", "Together these used 13 vCPU-minutes."]}}